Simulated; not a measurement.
{"step": "Ge–H → H in one of that atom's back bonds", "site": "a dangling bond on Ge, backed by three Ge", "place": "0.7 Å into the Ge from interface 1, the upper (001) face of Ge under Al₂O₃", "stack": "Al₂O₃ on Ge(001)", "series": ["the step X–H → H in one of that atom's back bonds (X is the site's own atom), at the dangling bonds in a stack of Al₂O₃ on Ge(001)"], "model": "The clean cell has 242 atoms and is 11.4 × 11.4 Å in the plane. It repeats 17 Å of Ge and 13 Å of amorphous Al₂O₃, with no vacuum. The cell is a periodic stack of 17 Å of Ge(001), at its own r²SCAN lattice in the plane, and 13 Å of amorphous Al₂O₃, of about 3.1 g/cm³. The channel's two faces have 25 Ge–O and 4 Ge–H bonds, and 2 Ge–Ge between their own atoms. The film has just enough oxygen to close every shell. The learned potentials NEP89 and PET-MAD melted the film and cooled it over about 140 ps, with restraints that kept the faces' chosen bonds, the layers and a small dipole, and kept it from crystallising. It was chosen from several such quenches for a clean gap and a weak field in the channel, in r²SCAN. r²SCAN made and undid 12 defects in it, to let it settle, and relaxed its atoms and its period. A real interface has many local structures, and this is only one model. ", "method": "Plane-wave PAW DFT in our DFT code, with waves that fade out about a cutoff of 510 eV and end at 561, the one k-point (¼, ¼, ¼) and 0.01 eV of Gaussian smearing. A model of springs sketched routes for this step, with its possible partners and the sides from which they meet. A learned potential followed those, and proposed 3 routes. The meta-GGA r²SCAN took a single point at each one's top, and relaxed the ends of each, with all atoms free in a fixed lattice. It ran a climbing-image nudged elastic band of five inner images on 2 of them, and the one with about the lowest top is given, with a preference for the named bonds and for low ends. The screened hybrid HSE06 then relaxed that route's ends and band again. The values in the double range-separated hybrid HISS are single points on HSE06's structures. The values in the GGA RPBE are single points on r²SCAN's structures. The periodic images of each stage's fitted dipole are removed by this study's own model of layered dielectrics. Every functional's start, top and end were solved with a search for lower electronic states. This is one step at one site of one model, and another mechanism can be lower. The energies have no vibrations, tunnelling or temperature.", "known_errors": "Against 10 measured activation energies of H₂'s reaction with dangling bonds and of the H's loss, with zero-point terms, HSE06 was 0.35 eV off on average (16% of their size). That missed our marks, but beat predicting no change between like cases. The others' mean misses were: HISS 0.36 eV (17%), r²SCAN 0.39 eV (18%). At the Si and Ge of a channel, its barriers counted from H₂ in the gas were on average 0.33 eV too low (21%), and its energies to free an H atom 0.48 eV too high (18%). Some of the measured barriers count from H₂ dissolved in the oxide, which could move that first error by 0.1 eV (6%) either way. Those are all in Si, SiGe, SiC or SiO₂, and no other material's, passivant's or step's energy was checked. In 162 cases drawn at random, a wider search from another seed found a top over 0.1 eV lower in r²SCAN for 11, by up to 1.05 eV (65% of its barrier). In 124 cases, VASP's r²SCAN barrier on the same structures differed by 0.01 eV on average (0.9%).", "conventions": "The reaction energy is the end's less the start's. Each is this route's own local minimum, with the reactants or the products side by side, and their lowest form can lie well under it. Atoms keep their numbers in the clean stack, but for added ones and the site's own H, which follow those, and z runs across the layers. Each near atom is given in one periodic image, so a bond may cross the cell's edge. An IAO charge is an atom's charge in our DFT code's intrinsic atomic orbitals.", "bonds_in_HSE06": {"broken": ["Ge93–Ge94"], "formed": ["Ge94–H243"]}, "barrier_eV": {"HSE06": 1.09, "HISS": 1.28, "r²SCAN": 0.99, "RPBE": 0.82}, "reverse_barrier_eV": {"HSE06": 0.53, "HISS": 0.56, "r²SCAN": 0.47, "RPBE": 0.5}, "reaction_energy_eV": {"HSE06": 0.56, "HISS": 0.72, "r²SCAN": 0.51, "RPBE": 0.32}, "agreement_of_the_functionals": {"spread_of_the_barrier": "0.46 eV, or 42% of HSE06's barrier", "all_give_the_reaction_energy_one_sign": true}, "paths": {"HSE06": {"distance_along_it_angstrom": [0.0, 0.51, 1.05, 1.66, 2.22, 2.72, 3.25], "uncorrected_energy_eV": [0.0, 0.08, 0.57, 1.09, 0.85, 0.63, 0.56], "lengths_angstrom": {"Ge93–Ge94": [2.5, 2.49, 2.62, 3.04, 3.27, 3.32, 3.29], "Ge94–H243": [3.2, 2.97, 2.52, 2.16, 1.86, 1.73, 1.69]}}, "r²SCAN": {"distance_along_it_angstrom": [0.0, 0.47, 1.1, 1.6, 2.11, 2.65, 3.16], "uncorrected_energy_eV": [0.0, 0.07, 0.63, 0.99, 0.8, 0.58, 0.52], "lengths_angstrom": {"Ge93–Ge94": [2.5, 2.49, 2.7, 3.05, 3.27, 3.32, 3.3], "Ge94–H243": [3.2, 3.0, 2.51, 2.21, 1.94, 1.75, 1.7]}}}, "hydrogen's_vibrations_in_r²SCAN": {"moving_atoms_with_all_others_held": ["H243"], "harmonic_modes_per_cm": {"start": [487, 522, 2130], "top": ["358i", 610, 2041], "end": [535, 895, 1525]}, "zero_point_energy_to_add_eV": {"barrier": {"H": -0.03, "D": -0.021}, "reverse_barrier": {"H": -0.019, "D": -0.013}, "reaction_energy": {"H": -0.011, "D": -0.008}}}, "rates": {"about": "Estimates as (kT/h) exp(−barrier/kT), with any zero-point term above, and with no entropy or tunnelling. They are for atoms that already lie as at that end, so the supply of a reactant isn't in them. A barrier under 0.15 eV has none, nor has a path with no top between its ends, or an end that is held or that lies over a dip. The isotope ratio is from the harmonic partition functions of the modes above. An error of 0.1 eV is a factor of 18 at 125 °C, and of 6 at 400 °C.", "forward at 125 °C": {"log10_per_second": {"HSE06": -0.5, "HISS": -2.9, "r²SCAN": 0.8, "RPBE": 2.9}, "spread_in_decades": 5.8, "rate_over_that_with_D_for_every_moving_H": 1.5}, "forward at 400 °C": {"log10_per_second": {"HSE06": 5.2, "HISS": 3.8, "r²SCAN": 6.0, "RPBE": 7.2}, "spread_in_decades": 3.4, "rate_over_that_with_D_for_every_moving_H": 1.5}, "reverse at 125 °C": {"log10_per_second": {"HSE06": 6.5, "HISS": 6.1, "r²SCAN": 7.2, "RPBE": 6.8}, "spread_in_decades": 1.1, "rate_over_that_with_D_for_every_moving_H": 1.3}, "reverse at 400 °C": {"log10_per_second": {"HSE06": 9.3, "HISS": 9.1, "r²SCAN": 9.8, "RPBE": 9.5}, "spread_in_decades": 0.7, "rate_over_that_with_D_for_every_moving_H": 1.3}}, "electrons_in_HSE06": {"gap of Ge, eV": 0.67, "start": {"iao_charges": {"H243": 0.02, "Ge93": 0.1, "Ge94": 0.72}}, "top": {"iao_charges": {"H243": -0.01, "Ge93": 0.15, "Ge94": 0.76}}, "end": {"iao_charges": {"H243": -0.11, "Ge93": 0.29, "Ge94": 0.86}, "localised orbitals over the valence edge of Ge": [{"eV": -0.49, "spin": "both", "filling": 1.0, "largest_shares": {"Ge93": 0.2, "Ge87": 0.12, "O189": 0.08, "Ge82": 0.07}}]}}, "ends_in_HSE06": {"start": [{"atom": "H243", "bonds_angstrom": {"Ge93": 1.518}}, {"atom": "Ge93", "bonds_angstrom": {"H243": 1.518, "Ge87": 2.408, "Ge82": 2.411, "Ge94": 2.502}, "bond_angles_degrees": [101.4, 102.9, 106.8, 108.6, 116.7, 118.9]}, {"atom": "Ge94", "bonds_angstrom": {"O105": 1.851, "O131": 1.962, "Ge85": 2.487, "Ge93": 2.502, "Ge86": 2.657}}], "end": [{"atom": "H243", "bonds_angstrom": {"Ge94": 1.686, "Ge93": 1.776}, "bond_angles_degrees": [144.0]}, {"atom": "Ge93", "bonds_angstrom": {"H243": 1.776, "Ge82": 2.521, "Ge87": 2.539}, "bond_angles_degrees": [78.9, 87.9, 90.8]}, {"atom": "Ge94", "bonds_angstrom": {"H243": 1.686, "O105": 1.831, "O131": 1.92, "Ge85": 2.478, "Ge86": 2.636}}]}, "near_atoms_in_HSE06_angstrom": {"start": {"H243": [-1.11, -0.48, 0.19], "Ge93": [-0.61, -0.14, -1.21], "Ge94": [0.86, 1.84, -0.8], "O189": [-1.27, 0.6, 2.02], "Al153": [-0.02, 1.76, 1.8], "O105": [1.64, 1.69, 0.87], "O131": [-0.69, 2.5, 0.2], "O234": [-0.59, -2.84, 1.03], "O107": [2.03, -2.5, 0.2], "O194": [0.65, -1.35, 2.88], "Ge87": [0.29, -1.9, -2.58], "Al147": [-1.03, -0.72, 3.04], "Al160": [1.29, -2.63, 1.81], "Ge82": [-2.42, 0.86, -2.45], "Ge86": [3.06, 0.98, -2.02], "Ge96": [1.48, -3.41, -1.14], "Al169": [-2.28, -2.82, 1.51], "Al199": [2.8, 1.58, 2.36], "O208": [-2.61, -1.61, 2.75], "Al209": [-1.81, 3.58, 1.22], "Ge78": [1.89, -0.48, -3.76], "Ge85": [0.38, 3.69, -2.4], "O103": [-3.47, -2.88, 0.29], "Ge77": [-1.13, 2.41, -3.87]}, "top, those over 0.1 Å from the start": {"H243": [0.0, 0.0, 0.0], "Ge93": [-0.97, -0.6, -1.03]}, "end, those over 0.1 Å from the start": {"H243": [0.34, 0.55, -1.05], "Ge93": [-1.03, -0.51, -0.66], "Ge94": [1.02, 2.07, -0.76], "O189": [-1.15, 0.5, 1.85], "O105": [1.72, 1.78, 0.91], "Ge87": [0.1, -1.84, -2.5], "Ge82": [-2.38, 0.76, -2.36], "Ge78": [1.78, -0.5, -3.7]}}, "other_routes_in_r²SCAN": ["Its top lies 0.48 eV under the given one's, and in it Ge93–O189 also forms."], "run_times": ["r²SCAN relaxation in our DFT code (242 atoms): 102 s on 16 vCPUs (AMD EPYC).", "r²SCAN single point with a search for lower states in our DFT code (242 atoms): 150 s on 16 vCPUs (AMD EPYC).", "sketches of the reaction's routes from a model of springs: 4 s on 2 vCPUs (AMD EPYC).", "searches for saddles and their ends with a learned potential, and not DFT (242 atoms): 18 s on one shared H100.", "r²SCAN single point in our DFT code, 3 runs (242 atoms): 81 to 231 s each on 16 vCPUs (Intel Xeon).", "r²SCAN relaxation of a reaction's end in our DFT code, 6 runs (242 atoms): 145 to 474 s each on 16 vCPUs (AMD EPYC, AMD EPYC 9755, Intel Xeon).", "r²SCAN elastic band in our DFT code, 2 runs (242 atoms): 536 to 739 s each on 32 vCPUs (AMD EPYC, AMD EPYC 9755).", "r²SCAN single point with a search for lower states in our DFT code, 3 runs (242 atoms): 13 to 18 s each on one H100.", "HSE06 relaxation in our DFT code (242 atoms): 231 s on 32 vCPUs (AMD EPYC).", "HSE06 single point with a search for lower states in our DFT code (242 atoms): 51 s on one H100.", "HSE06 relaxation of a reaction's end in our DFT code, 2 runs (242 atoms): 178 to 334 s each on 32 vCPUs (AMD EPYC).", "HSE06 elastic band in our DFT code (242 atoms): 1,857 s on 32 vCPUs (AMD EPYC).", "HSE06 single point with a search for lower states in our DFT code, 3 runs (242 atoms): 813 to 1,285 s each on 32 vCPUs (AMD EPYC, Intel Xeon).", "HISS single point with a search for lower states in our DFT code, 3 runs (242 atoms): 1,054 to 1,213 s each on 32 vCPUs (AMD EPYC).", "HISS single point with a search for lower states in our DFT code (242 atoms): 83 s on one H200.", "RPBE single point with a search for lower states in our DFT code, 3 runs (242 atoms): 12 s each on one H100.", "RPBE single point with a search for lower states in our DFT code (242 atoms): 232 s on 16 vCPUs (Intel Xeon).", "r²SCAN displacements of hydrogen in our DFT code, 3 runs (242 atoms): 471 to 1,197 s each on 16 vCPUs (Intel Xeon)."]}